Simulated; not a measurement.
{"formula": "BaZnV2O7", "space_group": "P2_1/c", "property": "band gap", "method": {"name": "HSE06, without phonons or spin–orbit coupling, but for the values that name the coupling", "program": "dft"}, "notes": ["Coordinates of k are in the reciprocal axes of the conventional cell.", "The remaining notes are on the crystal's structure and ground state.", "A crystal with this formula and space group has been made, but this one began from another, predicted structure, and needn't have the same arrangement of atoms."], "caution": "The crystal's structure or ground state is in some doubt; see the notes after the results.", "values": {"band_gap_eV": 4.74, "gap_type": "direct", "valence_top_at": "Γ", "conduction_bottom_at": "Γ", "least_direct_gap_eV": 4.74, "band_gap_with_spin_orbit_eV": 4.74}, "structure": {"cell": {"a": 5.561, "b": 15.182, "c": 8.763, "beta": 122.33}, "sites": [["Ba", "4e", 0.0689, 0.2161, 0.353], ["Zn", "4e", 0.0729, 0.5494, 0.867], ["V", "4e", 0.4161, 0.0632, 0.2135], ["V", "4e", 0.4165, 0.6323, 0.6668], ["O", "4e", 0.2185, 0.142, 0.71], ["O", "4e", 0.2397, 0.0531, 0.3217], ["O", "4e", 0.2221, 0.5534, 0.131], ["O", "4e", 0.2695, 0.7155, 0.5233], ["O", "4e", 0.3496, 0.1617, 0.1204], ["O", "4e", 0.3121, 0.5267, 0.5582], ["O", "4e", 0.2975, 0.6369, 0.8079]], "relaxed_in": "r²SCAN", "starting_structure": "a calculated one from the Alexandria database"}, "ground_state": {"method": "r²SCAN", "program": "dft", "energy_above_hull_meV_per_atom": 0, "band_gap_eV": 3.52, "magnetic_order": "none"}, "notes_on_the_results": {"notes": ["The conduction bands are as low at the zone-boundary point k = (0, 0.5, 0), to within 0.01 eV.", "Spin–orbit coupling doesn't change the gap in r²SCAN on this structure, and so is taken not to change HSE06's.", "The remaining notes are on the crystal's structure and ground state.", "The crystal's relaxation moved far from the starting structure.", "Learned potentials relaxed some other structures of this formula and put them higher, and DFT didn't calculate them, so one may still be lower."], "on_the_method": {"known_error": "In our tests on 35 oxides of early transition metals to which it gave over 4 eV, HSE06's gap was always wider than the measured one, mostly an edge of absorption, by 1.0 eV on average."}}, "run_times": {"this_property": ["HSE06 single point with band energies (44 atoms, 10 k-points, bands at 9 k-points): 57 s on 16 vCPUs (Intel Xeon).", "r²SCAN+SOC single point with band energies (44 atoms, 18 k-points, with a search for the band edges over many further k-points): 74 s on 16 vCPUs (Intel Xeon).", "Together these used 35 vCPU-minutes.", "Of these, the runs added for a study of the band edges with spin–orbit coupling (methods run: r²SCAN+SOC) used 20 vCPU-minutes.", "A calculation may also rest on runs that weren't added for it."]}}